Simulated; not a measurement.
{"formula": "ZnV2O6", "space_group": "Pbcn", "property": "point defect", "of": {"defect": "Li on Zn's site"}, "method": {"name": "r²SCAN supercell at one k-point, searched from several starting structures in PBEsol, corrected for its size, and set against HSE06's band edges", "program": "VASP 6.6.1, with our DFT code for the band edges and the permittivity, and pydefect 0.10.1 for the correction", "known_error": "Twenty-four acceptors' levels were 0.26 eV from measured ones on average, and mostly too deep, and localised holes were up to 0.8 eV too deep; formation energies were 0.5 eV off for Schottky and Frenkel pairs, nearly all in halides, and a like calculation of neutral oxygen vacancies was 0.8 eV off."}, "notes": ["Charges from +3 to −1 were calculated, in a supercell of 144 atoms whose images lie 11.1 Å apart. There, at one mean-value k-point, away from Γ, VASP relaxed 15 defect structures with PBEsol, and then, with r²SCAN, the best at each charge that the defect held. A relaxation stops, often at its first step in the second functional, once it is predicted to gain under 4 meV more in the first or 8 meV in the second, and that gain is counted. One that runs out of steps may have up to 50 meV left. The size correction (after Kumagai and Oba) uses a static permittivity of 22 to 34 by axis.", "This Li has no valence electron left to give once the defect's charge is −1, so at +1 the further holes are on the host's atoms. Only the nearest neighbours are listed, so longer bonds may be left out. In such a compound of V, HSE06's gap may be too wide as well as too narrow, and the levels' depths err with it. The edges' error also passes into the formation energies of charged states, and of those with a shallow or localised carrier.", "The remaining notes are on the crystal's structure and ground state.", "In our tests on thirteen oxides of pentavalent V, the gap in r²SCAN was from 13% narrower than the measured one to 30% wider, and more often wider."], "caution": "Some of these results are doubtful; see the notes after them.", "structure": {"cell": {"a": 13.515, "b": 5.589, "c": 4.778}, "sites": [["Zn", "4c", 0, 0.188, 0.25], ["V", "8d", 0.1627, 0.3158, 0.7464], ["O", "8d", 0.0837, 0.1247, 0.5988], ["O", "8d", 0.0984, 0.3997, 0.0516], ["O", "8d", 0.2467, 0.3644, 0.4046]], "relaxed_in": "r²SCAN", "starting_structure": "a calculated one from the Materials Cloud three-dimensional crystals database, as copied in the data set Massive Atomic Diversity"}, "values": {"host_band_gap_eV": 3.51, "stable_charges": null, "transition_levels": [{"charges": "0/-1", "above_valence_band_eV": null, "below_conduction_band_eV": null}], "formation_energy_with_fermi_level_at_valence_band_top_eV": {"0": null, "-1": 2.46}, "formation_energy_with_fermi_level_in_mid_gap_eV": 0.71, "growth_for_these_energies": {"favours_the_defect": "most", "chemical_potentials_from_elements_at_0_K_eV": {"Li": -3.47, "Zn": -2.57}, "in_equilibrium_with": ["the phases into which the crystal would decompose, in its place", "O₂ gas at 1000 K and 1 bar", "solid Zn₂V₂O₇ from the Materials Project", "solid V₂O₅ from our own calculations", "solid LiV₃O₈ from the Materials Project"]}, "unpaired_electrons": {"0": 1, "-1": 0}}, "ground_state": {"method": "r²SCAN", "program": "our DFT code", "energy_above_hull_meV_per_atom": 11, "magnetic_order": "none"}, "notes_on_the_results": {"notes": ["Aligned by the mean electrostatic potential, HSE06's valence-band top lies 0.64 eV below r²SCAN's, and its conduction-band bottom 0.45 eV above r²SCAN's, whose gap is 2.41 eV with the supercell's settings. Unless it is said below, a deep level stays put while those edges move, so its depth changes by that edge's shift.", "At a charge of −1, it has 6 O at 2.04 to 2.23 Å, where Zn had 6 O at 2.02 to 2.20 Å. At a charge of +1, it has 6 O at 2.02 to 2.22 Å, where Zn had 6 O at 2.02 to 2.20 Å, and one O atom has moved 1.0 Å off its site, and two O have formed a bond of 1.47 Å.", "These energies put the crystal 11 meV per atom above its competing phases of other formulas, which is within the functional's error, so it is taken as level with them, which narrows the chemical potentials' range or fixes them.", "The following capture's numbers are only for information, and aren't settled, since the energy of one of its two charges isn't. At a charge of 0 the defect can capture an electron from the conduction-band bottom, which frees 3.09 eV. The atoms then move, by 1.9 amu^½ Å in mass-weighted distance, and give 0.73 eV to phonons, so the emission peaks at 2.36 eV. Of that relaxation, 0.18 eV is the correction for the cell's size, mostly for the ions' polarisation beyond it. The motion and its forces are only those within the cell. By the forces that set off that motion, the phonons' mean energy is 61 meV, and so the Huang–Rhys factor is 12. That makes the band 0.50 eV wide at half its height in the cold, and 0.55 eV at 300 K. The two states' parabolas cross 1.9 eV up, which is the classical barrier to capture without light. Any error in HSE06's gap passes into these energies. This capture is at the level (0/−1), 0.42 eV above the valence-band top and 3.09 eV below the conduction-band bottom. That isn't among the levels above, since the state at a charge of 0 misses being stable by 0.33 eV where it comes nearest. In that state the hole traps itself. 51% of its orbital is on one O, with 20% in all on two more O nearby. The first O's 3 bonds to V, of 1.77 to 2.23 Å, change by between −0.01 and +0.17 Å.", "These further numbers aren't settled. A state at a charge of +2 isn't counted, since this method can't put a further, loosely held hole on the same footing as the trapped first one. If it is counted, then by r²SCAN's own states, at +2, +1 and −1, without the trapped one, (+2/+1) lies 0.05 eV above the valence-band top. A carrier in a wide orbital is counted from its band edge there, and moves with it from r²SCAN to HSE06. The energy of so spread a hole depends on the cell. At its one k-point, the perfect crystal's highest filled level lies 0.00 eV below the valence-band top.", "At a charge of +1, but for the move of the valence-band top to HSE06's, holes are bound hardly more deeply than in the perfect crystal, if at all, and may lie on the host. So that charge isn't counted. The charge 0 misses being stable by 0.33 eV. But its hole is taken to move with the valence-band top from r²SCAN to HSE06, which adds 0.64 eV, while those at +1 aren't, in much the same structure. So it may be stable, and its energy and levels aren't settled. Whether a charge more positive than 0 is stable isn't known, since that turns on an energy that this method can't give.", "These numbers aren't settled, and are only for information. The charges that came out stable are +1 and −1. With the Fermi level at the valence-band top, the formation energy came out at 0.95 eV at a charge of +1 and 2.04 eV at 0. A localised carrier's energy is from an orbital of the distorted cell without it, and moves with its band edge from r²SCAN to HSE06. Counted from the valence-band top, the runs put the level (+1/−1) at 0.75 eV.", "O₂ is taken as no richer than at 1000 K and 1 bar, and all else is at 0 K. With the Fermi level less than 1.04 eV below the conduction-band bottom its energy is below zero, so it would form until it had pushed the Fermi level back.", "The remaining notes are on the crystal's structure and ground state.", "Another structure of this formula, one from the Materials Project in space group C2/m, lies 6 meV per atom below the crystal."]}, "run_times": {"this_property": ["Our DFT code, r²SCAN single point (36 atoms, 24 k-points): 17 s on 4 vCPUs (AMD EPYC).", "Our DFT code, HSE06 single point with band energies (36 atoms, 24 k-points, bands at 6 k-points): 4.4 min on 16 vCPUs (AMD EPYC).", "Our DFT code, r²SCAN single point with band energies (36 atoms, 64 k-points, bands at 4 k-points): 8 s on 16 vCPUs (AMD EPYC).", "Our DFT code, r²SCAN DFPT Γ-point phonons, permittivity and Born charges with their ground state (36 atoms, 40 k-points, further k-points of its own for the field's response): 1.8 min on 16 vCPUs (AMD EPYC).", "pydefect, finite-size charge corrections, 21 runs: 2 to 7 s each on 4 vCPUs, summing to 70 s.", "Its runs, timed or not, include those on the perfect crystal, and any on an element, but not those behind its hull of competing phases."]}}